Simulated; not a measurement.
{"formula": "CoRh5Ir6", "space_group": "Immm", "property": "Mössbauer parameters", "of": {"nucleus": "193Ir"}, "method": {"name": "r²SCAN", "program": "dft", "known_error": "These runs use the DFT code's usual PAW data, as the ground state did."}, "notes": ["The hyperfine field rests on the calculated magnetic order, leaves out its orbital and dipolar parts, which can be as large, and isn't given as a value. It has hardly been tested at this nucleus, and may be several times off.", "Spin–orbit coupling is left out, which can move the gradients at and beside Ir. In our tests it moved some heavy elements' by next to nothing, and Bi's in Bi₂Se₃ by over half.", "The gradients are those of the magnetic state, whose order, uneven filling of the orbitals or slight distortion can give a site a gradient or an asymmetry that the structure's symmetry forbids.", "The remaining notes are on the crystal's structure and ground state.", "r²SCAN puts the magnetic metals Cr, Fe and Co too low in energy beside many of their compounds, so one that has been made can seem unstable, most of all where that element is among its competing phases.", "r²SCAN can give a metal moments that are too large, or that the real one lacks, and can choose the wrong order."], "caution": "The crystal's structure or ground state is in some doubt; see the notes after the results.", "structure": {"cell": {"a": 3.806, "b": 7.605, "c": 11.418}, "sites": [["Co", "2a", 0, 0, 0], ["Rh", "2d", 0.5, 0, 0.5], ["Rh", "4i", 0, 0, 0.3336], ["Rh", "4j", 0.5, 0, 0.1652], ["Ir", "4h", 0, 0.253, 0.5], ["Ir", "8l", 0, 0.2481, 0.1659]], "relaxed_in": "r²SCAN", "starting_structure": "a calculated one from the Alexandria database"}, "values": {"sites": {"Ir1": {"isomer_shift_mm_per_s": 0.52, "quadrupole_splitting_mm_per_s": -0.73, "Vzz_1e21_V_per_m2": -4.53, "asymmetry": 0.49, "Vzz_axis": "along c", "contact_hyperfine_field_T": null}, "Ir2": {"isomer_shift_mm_per_s": 0.5, "quadrupole_splitting_mm_per_s": -0.46, "Vzz_1e21_V_per_m2": -2.72, "asymmetry": 0.75, "Vzz_axis": "along a", "contact_hyperfine_field_T": null}}, "mean_isomer_shift_mm_per_s": 0.51}, "ground_state": {"method": "r²SCAN", "program": "dft", "energy_above_hull_meV_per_atom": 32, "magnetic_order": "antiferromagnetic", "kind_of_order_is_decided_in_this_method": false}, "notes_on_the_results": {"notes": ["The parameters are for atoms at rest. Velocities are for the γ ray of 73 keV. The splitting has the sign of eQVzz, for the ground level's tabulated quadrupole moment Q of +751 mb (Stone, IAEA, INDC(NDS)-0833, 2021). A site's number counts its element's sites in the structure's order.", "At Ir1 the calculation gives a contact hyperfine field of size 17.0 T.", "At Ir2 the calculation gives a contact hyperfine field of size 9.1 T.", "By Löwdin's projections in the DFT code, Ir1's d orbitals hold 7.87 electrons, and dxy + dx²−y² − (dxz + dyz)/2 − dz² is +0.04, with z along the axis of Vzz; Ir2's d orbitals hold 7.87 electrons, and dxy + dx²−y² − (dxz + dyz)/2 − dz² is +0.03, with z along the axis of Vzz. These counts move charge from anions to cations, so they compare only between sites with like neighbours, and to about 0.03 electron. A positive imbalance makes Vzz more positive, but uneven p orbitals, which aren't counted, often outweigh it.", "The isomer shift is against Ir metal, from the density at the nucleus by a straight line that is fitted to the measured shifts of 7 sites. So few sites make the known error itself unsure, and five of them are complex ions, which we calculated in salts of our own choice.", "The remaining notes are on the crystal's structure and ground state.", "The magnetic order is undecided, since the lowest states are too close to rank with confidence."]}, "run_times": {"this_property": ["r²SCAN single point with electric field gradients (24 atoms, 576 k-points, spin-polarised): 3.0 min on 16 vCPUs (Intel Xeon).", "r²SCAN single point with electric field gradients on a coarser k-mesh as a check (24 atoms, 270 k-points, spin-polarised): 3.1 min on 16 vCPUs (Intel Xeon).", "r²SCAN single point (24 atoms, 270 k-points, spin-polarised): 2.7 min on 16 vCPUs (Intel Xeon).", "Together these used 2.3 vCPU-hours."]}}